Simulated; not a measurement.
{"formula": "Co4PdS8", "space_group": "C2/m", "property": "band gap", "method": {"name": "HSE06, without phonons or spin–orbit coupling", "program": "dft", "known_error": "In our tests HSE06 closed several narrow gaps, of up to 0.3 eV, and an optical one of 0.75 eV. A zero can also be false where the real crystal has a lower symmetry."}, "notes": ["The calculation keeps the crystal's symmetry, so it could miss a gap that needs orbitals or charges to order, or atoms to pair."], "structure": {"cell": {"a": 10.799, "b": 6.652, "c": 7.8, "beta": 132.51}, "sites": [["Co", "4g", 0, 0.269, 0], ["Co", "4i", 0.272, 0, 0.5099], ["Pd", "2c", 0, 0, 0.5], ["S", "4i", 0.011, 0, 0.8234], ["S", "4i", 0.4656, 0, 0.166], ["S", "8j", 0.226, 0.2416, 0.6702]], "relaxed_in": "r²SCAN", "starting_structure": "a calculated one from the Alexandria database"}, "values": {"band_gap_eV": 0.0}, "ground_state": {"method": "r²SCAN", "program": "dft", "energy_above_hull_meV_per_atom": 70, "band_gap_eV": 0.0, "magnetic_order": "none"}, "notes_on_the_results": {"notes": ["The valence and conduction bands overlap, by at least 0.48 eV."]}, "run_times": {"this_property": ["HSE06 single point with band energies (13 atoms, 80 k-points, bands at 8 k-points): 31 s on 16 vCPUs (AMD EPYC).", "HSE06 single point (13 atoms, 80 k-points): 25 s on 16 vCPUs (AMD EPYC).", "Together these used 15 vCPU-minutes."]}}